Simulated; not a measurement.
{"formula": "Sc3Rh2Cu", "space_group": "P4/mmm", "property": "relaxed structure and formation energy", "method": {"name": "r²SCAN", "program": "dft", "known_error": "On alloys and other crystals with few anions or none in our tests, it missed measured formation enthalpies by 0.05 eV per atom and volumes by 1.5% on average. Its competing phases and elements may have used any of our builds. Put on one zero, their energies agreed within 0.13 meV per atom in nine of ten, but about one magnetic run in fifty ended in another state."}, "notes": ["A learned potential took the relaxation's first steps, and DFT finished it. No distortion of lower symmetry was looked for, except any that an order of spins or orbitals brings, so the crystal may be unstable against one.", "The hull is built from a list of measured and predicted phases of these elements, in the same method. Most of those were relaxed by a learned potential and then loosely by DFT, which in a few left the potential's cell as it was.", "In our tests the cohesive energies of 22 transition metals missed by 0.4 eV per atom on average, and a compound carries its elements' errors in proportion.", "The states at the Fermi level are averaged over about 0.1 eV.", "A label such as Sc1 counts that element's sites, in the structure's order.", "The formation energy is relative to hcp Sc (ferromagnetic in r²SCAN, unlike the real metal; the moments lower that metal by about 40 meV per Sc atom), fcc Rh and fcc Cu.", "Our list of phases has no other structure of this formula, so none was compared."], "values": {"formation_energy_eV_per_atom": -0.798, "energy_above_hull_meV_per_atom": 7, "cohesive_energy_eV_per_atom": 5.27, "band_gap_eV": 0.0, "states_at_fermi_level_per_eV_per_atom": 0.46, "unenhanced_sommerfeld_coefficient_mJ_per_K2_per_mol_of_atoms": 1.08, "density_g_per_cm3": 6.7, "volume_Å3_per_atom": 16.7, "magnetic_order": "none", "dimensions_of_bonding": 3, "is_polar": false, "nearest_neighbours_Å": {"Sc–Rh": 2.78, "Sc–Cu": 2.8}, "neighbours": {"Sc1": "8 Rh at 2.79 Å and 6 Sc (4 at 3.19 and 2 at 3.26 Å)", "Sc2": "4 Rh at 2.78 Å, 4 Cu at 2.80 Å and 6 Sc (4 at 3.19, 1 at 3.26 and 1 at 3.33 Å)", "Rh": "8 Sc (4 at 2.78 and 4 at 2.79 Å), 5 Rh (4 at 3.19 and 1 at 3.28 Å) and 1 Cu at 3.29 Å", "Cu": "8 Sc at 2.80 Å, 4 Cu at 3.19 Å and 2 Rh at 3.29 Å"}, "lowest_mixture_of_other_formulas": [{"formula": "Sc2RhCu", "space_group": "Pmma", "share_of_atoms": 0.667, "formation_energy_eV_per_atom": -0.671, "structure_is_from": "Alexandria"}, {"formula": "ScRh", "space_group": "Pm-3m", "share_of_atoms": 0.333, "formation_energy_eV_per_atom": -1.075, "structure_is_from": "the Materials Project"}], "energy_above_that_mixture_meV_per_atom": 7}, "structure": {"cell": {"a": 3.189, "c": 9.857}, "sites": [["Sc", "1a", 0, 0, 0], ["Sc", "2g", 0, 0, 0.3309], ["Rh", "2h", 0.5, 0.5, 0.1665], ["Cu", "1d", 0.5, 0.5, 0.5]], "relaxed_in": "r²SCAN", "before_relaxation": {"source": "a calculated one from the Alexandria database", "space_group": "P4/mmm", "cell": {"a": 3.209, "c": 9.935}, "sites": [["Sc", "1a", 0, 0, 0], ["Sc", "2g", 0, 0, 0.3322], ["Rh", "2h", 0.5, 0.5, 0.1671], ["Cu", "1d", 0.5, 0.5, 0.5]]}}, "notes_on_the_results": {"notes": ["No lower state came from starting with parallel or opposed spins."]}, "run_times": {"relaxation_and_ground_state": ["The learned potential PET-MAD, first guess at the structure, which DFT may not use (6 atoms): 9 s on 4 vCPUs (AMD EPYC).", "r²SCAN single point, 13 runs: from 6 s (6 atoms, 324 k-points, light settings) to 28 s (12 atoms, 162 k-points, spin-polarised, light settings) on 4 vCPUs (AMD EPYC), summing to 2.9 min.", "r²SCAN relaxation (6 atoms, 384 k-points, 4 steps): 13 s on 4 vCPUs (AMD EPYC).", "r²SCAN single point with band energies (6 atoms, 432 k-points, bands at 207 k-points): 14 s on 4 vCPUs (AMD EPYC).", "Together these used 14 vCPU-minutes."]}}